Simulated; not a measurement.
{"formula": "Ti3AtCl7", "space_group": "P1", "property": "orbital make-up of the electronic states", "method": {"name": "r²SCAN+U+rVV10 (U = 1.4 eV on Ti), with Löwdin's projections of the states", "program": "our DFT code", "known_error": "In our tests on eleven compounds of Cr to Ni, VASP's U, which acts on other orbitals than our DFT code's, gave the d states 1 to 9 points more of the valence edge, in one made the lowest empty state another band's, and moved the d states' centre up by up to 0.4 eV and the anion's p down by up to 0.6 in the five where those were compared, while another choice of orbitals often changes a share by 10 to 60% of itself."}, "notes": ["Our DFT code projects the states on free atoms' orbitals, made orthogonal by Löwdin's method, and our own script averages over energy, so counts and shares are approximate.", "A shell's centre is the mean energy of the middle 80% of its filled states, over all its element's atoms, and its marks are the means around their 10% and 90% points. Its count includes its share of the bonds, so a formally empty shell has one too.", "Energies are from the valence-band top, and states are counted down to −17 eV. A shell may have gaps between its marks, so its centre is a mean and needn't be a level. Weight in a distant band can pull a mark far out, and the centre too.", "The U lowers the filled states of the shell that it acts on and raises the empty ones, so these figures depend on its size.", "The shares of the highest filled and the lowest empty state are means over any states that are degenerate with them. Those within 0.3 eV can differ, since a flatter band nearby can outweigh that state.", "The rest of the states lies in shells that aren't named, such as most elements' outer s, or in no orbital, as between the atoms. Most metals' empty p shells aren't projected on, so their neighbours' counts and shares take in part of that weight.", "These states are calculated without spin–orbit coupling, which would split At 6p.", "The remaining notes are on the crystal's structure and ground state.", "Nearly all the compounds of At from which the hull is built are copies of like elements' compounds, so a missing competing phase is likelier than usual.", "Spin–orbit coupling, left out unless a result names it, is strong in At. In our r²SCAN tests it raised four astatides' formation energies by 0.2 eV per At atom, lowered KAtF₄'s by as much, and narrowed the astatides' gaps by up to 0.9 eV.", "In our tests on five chlorides and bromides, the gap in r²SCAN with a U was up to 1.5 eV too narrow.", "r²SCAN+U+rVV10 can choose the wrong magnetic order, or give one to a crystal that really has none.", "With a U, an order of the d orbitals can distort a crystal far more than it really does."], "caution": "The crystal's structure or ground state is in some doubt; see the notes after the results.", "values": {"filled_shells": {"Ti 3d": {"electrons_per_atom": 2.5, "centre_eV": -2.45, "lower_mark_eV": null, "upper_mark_eV": -0.1}, "At 6p": {"electrons_per_atom": 5.1, "centre_eV": -2.67, "lower_mark_eV": -4.8, "upper_mark_eV": -1.8}, "Cl 3p": {"electrons_per_atom": 5.5, "centre_eV": -4.0, "lower_mark_eV": -5.3, "upper_mark_eV": -2.5}}, "shares_within_0.3_eV_of_the_valence_band_top_percent": {"Ti 3d": 86, "Cl 3p": 9, "At 6p": 4, "the rest": 2}, "shares_within_0.3_eV_of_the_conduction_band_bottom_percent": {"Ti 3d": 89, "Cl 3p": 6, "At 6p": 4, "the rest": 1}, "shares_of_the_highest_filled_state_percent": {"Ti 3d": 85, "Cl 3p": 9, "At 6p": 5, "the rest": 1}, "shares_of_the_lowest_empty_state_percent": {"Ti 3d": 90, "Cl 3p": 7, "At 6p": 2, "the rest": 1}}, "structure": {"cell": {"a": 6.405, "b": 7.191, "c": 7.269, "alpha": 61.33, "beta": 89.24, "gamma": 89.58}, "sites": [["Ti", "1a", 0, 0, 0], ["Ti", "1a", 0.0018, 0.5062, 0.484], ["Ti", "1a", 0.0064, 0.0193, 0.4906], ["At", "1a", 0.6881, 0.1772, 0.6697], ["Cl", "1a", 0.1986, 0.3324, 0.8147], ["Cl", "1a", 0.2101, 0.8543, 0.824], ["Cl", "1a", 0.2226, 0.3437, 0.3313], ["Cl", "1a", 0.2332, 0.8406, 0.3187], ["Cl", "1a", 0.7917, 0.6772, 0.166], ["Cl", "1a", 0.7952, 0.1586, 0.1674], ["Cl", "1a", 0.799, 0.6891, 0.6323]], "relaxed_in": "r²SCAN+U+rVV10 (U = 1.4 eV on Ti)", "starting_structure": "a guess, made by putting other elements into another crystal's structure, with its cell estimated from like compounds, by learned potentials and a fit to DFT's volumes"}, "ground_state": {"method": "r²SCAN+U+rVV10", "program": "our DFT code", "energy_above_hull_meV_per_atom": 8, "magnetic_order": "antiferromagnetic", "kind_of_order_is_decided_in_this_method": null}, "notes_on_the_results": {"notes": ["Part of Ti 3d lies far down, among the s bands, which pull its lower mark down to −7.0 eV, so that isn't given as a value.", "The remaining notes are on the crystal's structure and ground state.", "The crystal's relaxation began in space group P3m1 with 11 atoms in the primitive cell, and didn't keep that symmetry.", "The electrons with a U may settle in several states, and this is the lowest that a search found in this cell."]}, "run_times": {"this_property": ["Our DFT code, r²SCAN+U+rVV10 single point with density of states (22 atoms, 60 k-points, 360-point k-mesh for the density of states, spin-polarised): 6.5 min on 16 vCPUs (Intel Xeon)."]}}